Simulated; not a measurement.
{"formula": "Cu2C4N2H3SCl", "space_group": "P-1", "property": "infrared spectrum", "method": {"name": "r²SCAN+rVV10, from the harmonic vibrations at Γ and the Born charges, with the response to a field in r²SCAN", "program": "dft", "known_error": "In our tests of r²SCAN on 200 measured infrared and Raman lines of 41 crystals, half of the frequencies were within 1.6% and nine in ten within 7%, soft ones worst, but no intensity was compared with a measurement."}, "notes": ["By symmetry, the optical modes are 39Ag, seen in Raman spectra alone; and 36Au, seen in infrared spectra alone.", "Only a few kinds of bond are examined in naming a mode's motion, so it may also stretch others.", "The lines are at their harmonic, transverse frequencies. Stability away from Γ wasn't calculated. Intensities are areas, averaged over directions and for a mole of the formula as it's written. A relative one has the largest as 100, and is null where symmetry forbids the line. Only the main shares of the kinetic energy are given.", "Harmonic stretches of bonds to H lie several per cent above the real ones.", "The remaining notes are on the crystal's structure and ground state.", "r²SCAN binds monovalent Cu in halides too weakly against divalent Cu and the metal, by 0.3 to 0.5 eV for each Cu atom in our tests against measurement. So it makes the real CuCl, CuBr and CuI unstable, and halides with less Cu too stable.", "r²SCAN+rVV10 puts Cu's and Ag's filled d levels too high, so such a compound's gap is typically 0.6 to 1.1 eV too narrow, and can close."], "structure": {"cell": {"a": 3.779, "b": 8.018, "c": 10.191, "alpha": 96.66, "beta": 92.84, "gamma": 95.11}, "sites": [["Cu", "2i", 0.0455, 0.429, 0.3782], ["Cu", "2i", 0.3607, 0.8982, 0.6091], ["C", "2i", 0.0073, 0.2432, 0.9082], ["C", "2i", 0.0787, 0.6284, 0.1634], ["C", "2i", 0.1319, 0.2346, 0.6496], ["C", "2i", 0.1678, 0.112, 0.8422], ["N", "2i", 0.0144, 0.6308, 0.292], ["N", "2i", 0.2286, 0.1059, 0.7134], ["H", "2i", 0.0457, 0.7537, -0.0119], ["H", "2i", 0.2027, 0.5195, 0.1206], ["H", "2i", 0.2517, 0.007, 0.8903], ["S", "2i", 0.1914, 0.2217, 0.481], ["Cl", "2i", 0.4637, 0.7237, 0.7907]], "relaxed_in": "r²SCAN+rVV10", "starting_structure": "a measured one from the Crystallography Open Database"}, "values": {"infrared_active_lines": 36, "strongest_line_cm-1": 1387, "its_intensity_km_per_mol": 676, "total_intensity_km_per_mol": 1754, "highest_polar_longitudinal_frequency_cm-1": 3187, "lines": [{"frequency_cm-1": 34, "symmetry": "Ag", "relative_intensity": null, "raman_active": true, "kinetic_energy": "Cu 92%"}, {"frequency_cm-1": 34, "symmetry": "Au", "relative_intensity": 4, "raman_active": false, "kinetic_energy": "Cu 69%, Cl 18%"}, {"frequency_cm-1": 42, "symmetry": "Au", "relative_intensity": 2, "raman_active": false, "kinetic_energy": "Cu 65%, Cl 15%"}, {"frequency_cm-1": 46, "symmetry": "Ag", "relative_intensity": null, "raman_active": true, "kinetic_energy": "Cu 78%"}, {"frequency_cm-1": 58, "symmetry": "Au", "relative_intensity": 0, "raman_active": false, "kinetic_energy": "Cu 61%"}, {"frequency_cm-1": 70, "symmetry": "Ag", "relative_intensity": null, "raman_active": true, "kinetic_energy": "Cu 47%, Cl 17%, C 16%"}, {"frequency_cm-1": 75, "symmetry": "Ag", "relative_intensity": null, "raman_active": true, "kinetic_energy": "Cl 65%, Cu 18%"}, {"frequency_cm-1": 86, "symmetry": "Ag", "relative_intensity": null, "raman_active": true, "kinetic_energy": "Cl 40%, Cu 27%, C 22%"}, {"frequency_cm-1": 90, "symmetry": "Ag", "relative_intensity": null, "raman_active": true, "kinetic_energy": "C 50%, Cu 29%", "motion": "shifts C₄H₃N₂ groups"}, {"frequency_cm-1": 94, "symmetry": "Au", "relative_intensity": 5, "raman_active": false, "kinetic_energy": "Cl 43%, C 41%"}, {"frequency_cm-1": 115, "symmetry": "Ag", "relative_intensity": null, "raman_active": true, "kinetic_energy": "Cu 79%, Cl 16%"}, {"frequency_cm-1": 126, "symmetry": "Au", "relative_intensity": 3, "raman_active": false, "kinetic_energy": "Cu 61%, Cl 20%"}, {"frequency_cm-1": 136, "symmetry": "Ag", "relative_intensity": null, "raman_active": true, "kinetic_energy": "Cl 45%, Cu 30%"}, {"frequency_cm-1": 140, "symmetry": "Au", "relative_intensity": 4, "raman_active": false, "kinetic_energy": "Cl 52%, Cu 36%"}, {"frequency_cm-1": 157, "symmetry": "Ag", "relative_intensity": null, "raman_active": true, "kinetic_energy": "Cl 35%, C 21%, S 15%"}, {"frequency_cm-1": 170, "symmetry": "Au", "relative_intensity": 3, "raman_active": false, "kinetic_energy": "C 35%, Cl 19%, N 18%", "motion": "turns C₄H₃N₂ groups"}, {"frequency_cm-1": 175, "symmetry": "Ag", "relative_intensity": null, "raman_active": true, "kinetic_energy": "C 38%, N 24%", "motion": "turns C₄H₃N₂ groups"}, {"frequency_cm-1": 180, "symmetry": "Ag", "relative_intensity": null, "raman_active": true, "kinetic_energy": "Cu 58%, S 30%"}, {"frequency_cm-1": 181, "symmetry": "Au", "relative_intensity": 11, "raman_active": false, "kinetic_energy": "Cl 53%, Cu 23%, S 17%"}, {"frequency_cm-1": 194, "symmetry": "Au", "relative_intensity": 3, "raman_active": false, "kinetic_energy": "C 30%, N 23%, Cl 20%"}, {"frequency_cm-1": 205, "symmetry": "Ag", "relative_intensity": null, "raman_active": true, "kinetic_energy": "Cl 48%, C 23%"}, {"frequency_cm-1": 215, "symmetry": "Au", "relative_intensity": 1, "raman_active": false, "kinetic_energy": "C 28%, N 21%, S 21%"}, {"frequency_cm-1": 220, "symmetry": "Ag", "relative_intensity": null, "raman_active": true, "kinetic_energy": "C 44%, N 32%", "motion": "turns C₄H₃N₂ groups"}, {"frequency_cm-1": 230, "symmetry": "Au", "relative_intensity": 4, "raman_active": false, "kinetic_energy": "C 49%, S 16%, N 15%"}, {"frequency_cm-1": 234, "symmetry": "Ag", "relative_intensity": null, "raman_active": true, "kinetic_energy": "Cu 42%, S 40%"}, {"frequency_cm-1": 261, "symmetry": "Ag", "relative_intensity": null, "raman_active": true, "kinetic_energy": "C 37%, Cu 26%, N 19%"}, {"frequency_cm-1": 273, "symmetry": "Au", "relative_intensity": 0, "raman_active": false, "kinetic_energy": "Cu 46%, S 24%, C 16%"}, {"frequency_cm-1": 287, "symmetry": "Ag", "relative_intensity": null, "raman_active": true, "kinetic_energy": "S 27%, C 25%, N 22%"}, {"frequency_cm-1": 333, "symmetry": "Au", "relative_intensity": 0, "raman_active": false, "kinetic_energy": "Cu 39%, C 22%, N 20%"}, {"frequency_cm-1": 433, "symmetry": "Au", "relative_intensity": 3, "raman_active": false, "kinetic_energy": "S 38%, N 33%, C 20%"}, {"frequency_cm-1": 440, "symmetry": "Ag", "relative_intensity": null, "raman_active": true, "kinetic_energy": "N 60%, C 19%", "motion": "bends C₄H₃N₂ groups"}, {"frequency_cm-1": 444, "symmetry": "Au", "relative_intensity": 1, "raman_active": false, "kinetic_energy": "N 58%, C 20%", "motion": "bends C₄H₃N₂ groups"}, {"frequency_cm-1": 455, "symmetry": "Ag", "relative_intensity": null, "raman_active": true, "kinetic_energy": "S 39%, N 30%, C 20%"}, {"frequency_cm-1": 478, "symmetry": "Ag", "relative_intensity": null, "raman_active": true, "kinetic_energy": "C 71%, H 23%", "motion": "bends C₄H₃N₂ groups"}, {"frequency_cm-1": 482, "symmetry": "Au", "relative_intensity": 3, "raman_active": false, "kinetic_energy": "C 73%, H 23%", "motion": "bends C₄H₃N₂ groups"}, {"frequency_cm-1": 494, "symmetry": "Au", "relative_intensity": 2, "raman_active": false, "kinetic_energy": "S 61%, C 27%"}, {"frequency_cm-1": 498, "symmetry": "Ag", "relative_intensity": null, "raman_active": true, "kinetic_energy": "S 57%, C 28%"}, {"frequency_cm-1": 682, "symmetry": "Ag", "relative_intensity": null, "raman_active": true, "kinetic_energy": "N 48%, C 46%", "motion": "bends C₄H₃N₂ groups"}, {"frequency_cm-1": 682, "symmetry": "Au", "relative_intensity": 0, "raman_active": false, "kinetic_energy": "N 49%, C 45%", "motion": "bends C₄H₃N₂ groups"}, {"frequency_cm-1": 746, "symmetry": "Au", "relative_intensity": 4, "raman_active": false, "kinetic_energy": "C 57%, N 30%", "motion": "bends C₄H₃N₂ groups"}, {"frequency_cm-1": 746, "symmetry": "Ag", "relative_intensity": null, "raman_active": true, "kinetic_energy": "C 59%, N 32%", "motion": "bends C₄H₃N₂ groups"}, {"frequency_cm-1": 762, "symmetry": "Ag", "relative_intensity": null, "raman_active": true, "kinetic_energy": "C 58%, N 27%", "motion": "bends C₄H₃N₂ groups"}, {"frequency_cm-1": 765, "symmetry": "Au", "relative_intensity": 0, "raman_active": false, "kinetic_energy": "C 57%, N 28%", "motion": "bends C₄H₃N₂ groups"}, {"frequency_cm-1": 816, "symmetry": "Au", "relative_intensity": 6, "raman_active": false, "kinetic_energy": "H 74%, C 20%", "motion": "bends C₄H₃N₂ groups"}, {"frequency_cm-1": 832, "symmetry": "Ag", "relative_intensity": null, "raman_active": true, "kinetic_energy": "H 80%, C 16%", "motion": "bends C₄H₃N₂ groups"}, {"frequency_cm-1": 996, "symmetry": "Au", "relative_intensity": 0, "raman_active": false, "kinetic_energy": "H 72%, C 27%", "motion": "bends C₄H₃N₂ groups"}, {"frequency_cm-1": 998, "symmetry": "Ag", "relative_intensity": null, "raman_active": true, "kinetic_energy": "H 71%, C 29%", "motion": "bends C₄H₃N₂ groups"}, {"frequency_cm-1": 1000, "symmetry": "Ag", "relative_intensity": null, "raman_active": true, "kinetic_energy": "H 72%, C 26%", "motion": "bends C₄H₃N₂ groups"}, {"frequency_cm-1": 1009, "symmetry": "Au", "relative_intensity": 2, "raman_active": false, "kinetic_energy": "H 73%, C 27%", "motion": "bends C₄H₃N₂ groups"}, {"frequency_cm-1": 1036, "symmetry": "Au", "relative_intensity": 2, "raman_active": false, "kinetic_energy": "N 67%, C 30%"}, {"frequency_cm-1": 1036, "symmetry": "Ag", "relative_intensity": null, "raman_active": true, "kinetic_energy": "N 67%, C 28%"}, {"frequency_cm-1": 1094, "symmetry": "Ag", "relative_intensity": null, "raman_active": true, "kinetic_energy": "C 59%, H 33%"}, {"frequency_cm-1": 1095, "symmetry": "Au", "relative_intensity": 0, "raman_active": false, "kinetic_energy": "C 57%, H 33%"}, {"frequency_cm-1": 1139, "symmetry": "Ag", "relative_intensity": null, "raman_active": true, "kinetic_energy": "H 60%, C 21%, N 19%", "motion": "bends C₄H₃N₂ groups"}, {"frequency_cm-1": 1143, "symmetry": "Au", "relative_intensity": 2, "raman_active": false, "kinetic_energy": "H 63%, C 20%, N 18%", "motion": "bends C₄H₃N₂ groups"}, {"frequency_cm-1": 1194, "symmetry": "Ag", "relative_intensity": null, "raman_active": true, "kinetic_energy": "C 81%, H 15%", "motion": "bends C₄H₃N₂ groups"}, {"frequency_cm-1": 1208, "symmetry": "Au", "relative_intensity": 14, "raman_active": false, "kinetic_energy": "C 81%, H 16%", "motion": "bends C₄H₃N₂ groups"}, {"frequency_cm-1": 1252, "symmetry": "Au", "relative_intensity": 1, "raman_active": false, "kinetic_energy": "H 59%, C 32%", "motion": "bends C₄H₃N₂ groups"}, {"frequency_cm-1": 1260, "symmetry": "Ag", "relative_intensity": null, "raman_active": true, "kinetic_energy": "H 55%, C 27%, N 18%", "motion": "bends C₄H₃N₂ groups"}, {"frequency_cm-1": 1260, "symmetry": "Au", "relative_intensity": 2, "raman_active": false, "kinetic_energy": "C 58%, N 42%", "motion": "stretches C–N antisymmetrically"}, {"frequency_cm-1": 1264, "symmetry": "Ag", "relative_intensity": null, "raman_active": true, "kinetic_energy": "C 61%, N 33%", "motion": "stretches C–N antisymmetrically"}, {"frequency_cm-1": 1387, "symmetry": "Au", "relative_intensity": 100, "raman_active": false, "kinetic_energy": "N 47%, H 35%, C 18%", "motion": "stretches C–N"}, {"frequency_cm-1": 1390, "symmetry": "Ag", "relative_intensity": null, "raman_active": true, "kinetic_energy": "N 47%, H 37%, C 16%", "motion": "stretches C–N"}, {"frequency_cm-1": 1444, "symmetry": "Ag", "relative_intensity": null, "raman_active": true, "kinetic_energy": "H 54%, C 39%", "motion": "bends C₄H₃N₂ groups"}, {"frequency_cm-1": 1444, "symmetry": "Au", "relative_intensity": 9, "raman_active": false, "kinetic_energy": "H 54%, C 38%", "motion": "bends C₄H₃N₂ groups"}, {"frequency_cm-1": 1565, "symmetry": "Au", "relative_intensity": 13, "raman_active": false, "kinetic_energy": "C 78%", "motion": "stretches C–C antisymmetrically"}, {"frequency_cm-1": 1567, "symmetry": "Ag", "relative_intensity": null, "raman_active": true, "kinetic_energy": "C 69%, H 19%"}, {"frequency_cm-1": 1576, "symmetry": "Ag", "relative_intensity": null, "raman_active": true, "kinetic_energy": "C 76%", "motion": "stretches C–C antisymmetrically"}, {"frequency_cm-1": 1578, "symmetry": "Au", "relative_intensity": 8, "raman_active": false, "kinetic_energy": "C 67%, H 20%"}, {"frequency_cm-1": 3158, "symmetry": "Ag", "relative_intensity": null, "raman_active": true, "kinetic_energy": "H 92%", "motion": "stretches C–H"}, {"frequency_cm-1": 3159, "symmetry": "Au", "relative_intensity": 4, "raman_active": false, "kinetic_energy": "H 92%", "motion": "stretches C–H"}, {"frequency_cm-1": 3163, "symmetry": "Ag", "relative_intensity": null, "raman_active": true, "kinetic_energy": "H 92%", "motion": "stretches C–H"}, {"frequency_cm-1": 3164, "symmetry": "Au", "relative_intensity": 6, "raman_active": false, "kinetic_energy": "H 92%", "motion": "stretches C–H"}, {"frequency_cm-1": 3185, "symmetry": "Au", "relative_intensity": 33, "raman_active": false, "kinetic_energy": "H 91%", "motion": "stretches C–H"}, {"frequency_cm-1": 3186, "symmetry": "Ag", "relative_intensity": null, "raman_active": true, "kinetic_energy": "H 91%", "motion": "stretches C–H"}]}, "ground_state": {"method": "r²SCAN+rVV10", "program": "dft", "energy_above_hull_meV_per_atom": 231, "magnetic_order": "none"}, "notes_on_the_results": {"notes": ["The Born charges, as means over directions and each element's atoms, are 0.61 for Cu, 0.22 for C, −0.58 for N, 0.22 for H, −0.17 for S and −1.43 for Cl. A line's dipole needn't follow from the mean Born charges, since their principal values run from −0.03 to 1.07 for Cu, from −0.88 to 1.96 for C, from −1.67 to 0.21 for N and from −0.97 to 0.50 for S."]}, "run_times": {"this_property": ["r²SCAN+rVV10 finite-difference Γ-point phonons with their ground state, 2 runs (26 atoms): 21 min (96 k-points) and 57 min (312 k-points) on 16 vCPUs (Intel Xeon).", "r²SCAN DFPT permittivity and Born charges with their ground state (26 atoms, 96 k-points, further k-points of its own for the field's response): 28 s on 16 vCPUs (AMD EPYC).", "Together these used 21 vCPU-hours."]}}